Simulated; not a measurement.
{"material": "HfO2 with W on 6.25% of the cation sites and compensating vacancies on 3.12% of the cation sites, stress-free", "series": ["Fluorite oxides with 2 W on cation sites and 1 cation vacancy, in a cell of 32 formula units, stress-free: the host changes", "HfO2 with 2n W on cation sites and n cation vacancies, in a cell of 32 formula units, stress-free: the number n changes"], "method": "Plane-wave PAW DFT in our DFT code, with static nuclei, in a neutral periodic cell of 32 formula units, Hf29W2O64. Structures were searched with the learned potential PET-MAD, which also proposed the steps, and relaxed on r²SCAN+rVV10's forces at the k-point (¼, ¼, ¼). Values in r²SCAN, PBEsol and LDA are each relaxed again in that functional, on its own lattice, and HSE06's are single points on the r²SCAN+rVV10 structures. Energies, gaps and charges are taken on four k-points that include Γ, after a search for lower electronic states, which also tries spin in the main method, and in the others if the gap is narrow. A gap is between the last filled and the first empty level there, a defect's included. The smooth cutoff is centred at 570 eV, or 510 eV in HSE06. The cell's edges are free and its angles held, but for the monoclinic phase's own. The polar phase's long axis is a, its polar and spacer layers alternate along b, and its polar axis is c. Space groups are those of the pure oxides. Each phase was tested for a plateau by relaxing its atoms further, towards 0.001 eV/Å, and then its cell if they moved, and any fall of over 0.5 meV per formula unit was kept. The cations are in one fixed quasi-random arrangement. Coordinations are Hoppe's effective ones, with their weighted bond lengths. PET-MAD tried each compensating vacancy or guest anion on each site in turn, separately in each stress-free phase. The search for the tetragonal phase leans against forms in which Hf and Zr lose their eighth bond, and of two searches for a sevenfold phase, one that keeps it whole is preferred to one that half collapses. Two cells' levels are lined up by the mean electrostatic potential at their O atoms. There is no vibrational, surface or interface energy.", "known_errors": ["The checks against measurements give mean differences, for r²SCAN+rVV10 unless another method is named. Our marks were set beforehand. A value's is in brackets, and changes between compositions or stresses have to be within 50% of their size, with 80% going the right way.", "The polar phase's lattice constants, against measured ones of HfO2 with Ce, Y or Zr and of ZrO2: 0.6% off on 16 values (mark 1%). This met our marks.", "The HSE06 gap, against a film of Hf0.5Zr0.5O2: 6% too high on 1 value (mark 10%). This met our marks.", "The tetragonal phase's energy over the monoclinic's at 0 K, against the heats of that change in hot HfO2 and ZrO2: 28% too high on 2 values (mark 30%); the change is 98% off. This missed our marks.", "Whether the dopants with which one lab found a high remanent polarisation (Y, La, Sr, Ba, Nd, Sm and Er) favour polar over monoclinic HfO2, at 6.25%, more than those with a low one (Al, Ga, In, Mg, Co and Ni): 42 of 42 pairs go the right way. This met our marks. The order within either group wasn't tested.", "Which way HfO2's phases move with more Y, Sr, Ba, Mg or Ce, against experiment: 5 of 6 go the right way. This met our marks. The wrong one is Mg's.", "Other dopants weren't checked, nor the effects of vacancies or strain.", "VASP's r²SCAN+rVV10 differs by 6% on 23 energies (of 36 meV per formula unit on average).", "In undoped crystals, on 33 energies (of 47 meV per formula unit on average), the differences from the RPA are 6% for r²SCAN+rVV10, 33% for r²SCAN, 13% for PBEsol, 35% for LDA and 50% for HSE06.", "A doped cell's stress-free phases are searched twice, the second time harder. So a lower form may remain.", "Another quasi-random arrangement of the dopants changed 84 energies between phases by 24% on average, and 28 meV per formula unit at most."], "doubts": ["Some of these results are doubtful; see the notes after them."], "energy_over_the_polar_phase_meV_per_formula_unit": {"monoclinic (P2₁/c)": {"r²SCAN+rVV10": -46.4, "r²SCAN": -61.6, "PBEsol": -61.7, "LDA": -51.2, "HSE06": -69.8, "methods_agree_on_the_sign": "yes"}, "antipolar orthorhombic (Pbca)": {"r²SCAN+rVV10": -12.8, "r²SCAN": -8.0, "PBEsol": -10.4, "LDA": -13.3, "HSE06": -5.3, "methods_agree_on_the_sign": "yes"}, "tetragonal (P4₂/nmc)": {"r²SCAN+rVV10": 30.6, "PBEsol": 27.3, "LDA": 33.0, "HSE06": 16.5, "methods_agree_on_the_sign": "yes among these, but there is no value in r²SCAN"}, "non-polar orthorhombic (Pbcn)": {"r²SCAN+rVV10": 44.4, "r²SCAN": 2.6, "PBEsol": 41.8, "HSE06": -13.1, "methods_agree_on_the_sign": "no among these, but there is no value in LDA"}}, "lowest_of_these": {"r²SCAN+rVV10": "monoclinic", "r²SCAN": "monoclinic", "PBEsol": "monoclinic", "LDA": "monoclinic", "HSE06": "monoclinic"}, "r²SCAN+rVV10_over_the_polar_phase_in_two_other_quasi_random_arrangements_searched_once_meV_per_formula_unit": [{"monoclinic": -44.9, "antipolar": -12.1, "tetragonal": 39.9, "Pbcn": 41.2}, {"monoclinic": -41.7, "antipolar": -18.1, "tetragonal": 27.2, "Pbcn": 28.2}], "changes": {"from": "HfO2, stress-free", "the monoclinic (P2₁/c) phase's energy over the polar phase's, in meV per formula unit": {"r²SCAN+rVV10": -2.2, "r²SCAN": 0.1, "PBEsol": -0.9, "LDA": -1.6, "HSE06": -0.5, "methods_agree_on_the_sign": "too close to tell"}, "the antipolar orthorhombic (Pbca) phase's energy over the polar phase's, in meV per formula unit": {"r²SCAN+rVV10": 7.0, "r²SCAN": 8.0, "PBEsol": 6.3, "LDA": 5.3, "HSE06": 8.1, "methods_agree_on_the_sign": "yes"}, "the tetragonal (P4₂/nmc) phase's energy over the polar phase's, in meV per formula unit": {"r²SCAN+rVV10": -50.7, "PBEsol": -48.0, "LDA": -35.3, "HSE06": -60.7, "methods_agree_on_the_sign": "yes among these, but there is no value in r²SCAN"}, "the non-polar orthorhombic (Pbcn) phase's energy over the polar phase's, in meV per formula unit": {"r²SCAN+rVV10": -21.5, "r²SCAN": -17.8, "PBEsol": -20.8, "HSE06": -9.0, "methods_agree_on_the_sign": "yes among these, but there is no value in LDA"}, "the polar phase's gap, in eV": {"r²SCAN+rVV10": -2.21, "r²SCAN": -2.22, "PBEsol": -1.96, "LDA": -1.97, "HSE06": -2.31, "methods_agree_on_the_sign": "yes"}, "the polar phase's last filled and first empty levels, in eV": {"HSE06": [0.33, -1.99]}}, "phases": {"polar orthorhombic (Pca2₁)": {"search": "PET-MAD relaxed 91 starts, of which 91 kept this phase, and r²SCAN+rVV10 refined 10.", "r²SCAN+rVV10": {"a_b_c_A": [5.234, 4.998, 5.031], "volume_per_cation_site_A3": 32.9, "by_element": {"W": {"coordination": 5.8, "bond_A": 1.939, "bader_charge_e": 3.13}, "Hf": {"coordination": 6.7, "bond_A": 2.127, "bader_charge_e": 2.73}, "O": {"coordination": 3.2, "bond_A": 2.107, "bader_charge_e": -1.33}}, "mean_anion_shifts_from_fluorite_A": {"tetragonal_along_a": 0.361, "polar_along_c": 0.296, "antipolar_along_c": 0.305}, "rms_shift_from_the_pure_phase_A": 0.13}, "r²SCAN": {"a_b_c_A": [5.255, 5.012, 5.049]}, "PBEsol": {"a_b_c_A": [5.231, 4.999, 5.031]}, "LDA": {"a_b_c_A": [5.182, 4.958, 4.984]}, "gap_eV": {"r²SCAN+rVV10": 2.77, "r²SCAN": 2.76, "PBEsol": 2.42, "LDA": 2.4, "HSE06": 3.83}, "lowest_sites_found": [{"what": "cation vacancy", "bonded_sites": ["O", "O", "O", "O", "O", "O", "O"], "nearest_dopant_A": 3.5}]}, "monoclinic (P2₁/c)": {"search": "PET-MAD relaxed 91 starts, of which 91 kept this phase, and r²SCAN+rVV10 refined 6.", "r²SCAN+rVV10": {"a_b_c_A": [5.227, 5.078, 5.177], "angles_deg": [90.0, 90.0, 99.3], "volume_per_cation_site_A3": 33.91, "by_element": {"W": {"coordination": 5.4, "bond_A": 1.93, "bader_charge_e": 3.12}, "Hf": {"coordination": 6.7, "bond_A": 2.123, "bader_charge_e": 2.72}, "O": {"coordination": 3.3, "bond_A": 2.107, "bader_charge_e": -1.33}}}, "r²SCAN": {"a_b_c_A": [5.264, 5.104, 5.176], "angles_deg": [90.0, 90.0, 99.5]}, "PBEsol": {"a_b_c_A": [5.241, 5.087, 5.17], "angles_deg": [90.0, 90.0, 99.6]}, "LDA": {"a_b_c_A": [5.184, 5.039, 5.135], "angles_deg": [90.0, 90.0, 99.6]}, "gap_eV": {"r²SCAN+rVV10": 2.77, "r²SCAN": 2.79, "PBEsol": 2.42, "LDA": 2.39, "HSE06": 3.81}, "last_filled_and_first_empty_levels'_shifts_from_the_polar_phase_eV": {"HSE06": [-0.02, -0.03]}, "lowest_sites_found": [{"what": "cation vacancy", "bonded_sites": ["O", "O", "O", "O", "O", "O", "O"], "nearest_dopant_A": 3.3}]}, "antipolar orthorhombic (Pbca)": {"search": "PET-MAD relaxed 91 starts, of which 91 kept this phase, and r²SCAN+rVV10 refined 6.", "r²SCAN+rVV10": {"a_b_c_A": [5.207, 4.974, 5.038], "volume_per_cation_site_A3": 32.62, "by_element": {"W": {"coordination": 6.1, "bond_A": 1.967, "bader_charge_e": 3.12}, "Hf": {"coordination": 6.8, "bond_A": 2.129, "bader_charge_e": 2.73}, "O": {"coordination": 3.3, "bond_A": 2.111, "bader_charge_e": -1.33}}}, "r²SCAN": {"a_b_c_A": [5.216, 4.99, 5.056]}, "PBEsol": {"a_b_c_A": [5.206, 4.975, 5.038]}, "LDA": {"a_b_c_A": [5.165, 4.931, 4.991]}, "gap_eV": {"r²SCAN+rVV10": 2.95, "r²SCAN": 2.95, "PBEsol": 2.61, "LDA": 2.6, "HSE06": 4.0}, "last_filled_and_first_empty_levels'_shifts_from_the_polar_phase_eV": {"HSE06": [-0.17, 0.0]}, "lowest_sites_found": [{"what": "cation vacancy", "bonded_sites": ["O", "O", "O", "O", "O", "O", "O"], "nearest_dopant_A": 3.4}]}, "tetragonal (P4₂/nmc)": {"search": "PET-MAD relaxed 149 starts, of which 118 kept this phase, and r²SCAN+rVV10 refined 15.", "r²SCAN+rVV10": {"a_b_c_A": [5.214, 5.053, 5.064], "volume_per_cation_site_A3": 33.36, "by_element": {"W": {"coordination": 5.0, "bond_A": 1.87, "bader_charge_e": 3.13}, "Hf": {"coordination": 6.5, "bond_A": 2.123, "bader_charge_e": 2.73}, "O": {"coordination": 3.0, "bond_A": 2.095, "bader_charge_e": -1.34}}, "rms_shift_from_the_pure_phase_A": 0.33, "share_of_Hf_and_Zr_with_eight_bonds_of_those_that_vacancies_allow": 0.45}, "PBEsol": {"a_b_c_A": [5.206, 5.053, 5.066]}, "LDA": {"a_b_c_A": [5.148, 5.012, 5.026]}, "gap_eV": {"r²SCAN+rVV10": 3.2, "PBEsol": 2.83, "LDA": 2.8, "HSE06": 4.27}, "last_filled_and_first_empty_levels'_shifts_from_the_polar_phase_eV": {"HSE06": [-0.08, 0.36]}, "lowest_sites_found": [{"what": "cation vacancy", "bonded_sites": ["O", "O", "O", "O", "O", "O", "O", "O"], "nearest_dopant_A": 3.6}]}, "non-polar orthorhombic (Pbcn)": {"search": "PET-MAD relaxed 115 starts, of which 115 kept this phase, and r²SCAN+rVV10 refined 15.", "r²SCAN+rVV10": {"a_b_c_A": [5.599, 4.942, 5.141], "volume_per_cation_site_A3": 35.56, "by_element": {"W": {"coordination": 5.4, "bond_A": 1.896, "bader_charge_e": 3.16}, "Hf": {"coordination": 5.8, "bond_A": 2.082, "bader_charge_e": 2.73}, "O": {"coordination": 2.8, "bond_A": 2.062, "bader_charge_e": -1.34}}}, "r²SCAN": {"a_b_c_A": [5.723, 4.903, 5.201]}, "PBEsol": {"a_b_c_A": [5.608, 4.941, 5.142]}, "gap_eV": {"r²SCAN+rVV10": 3.34, "r²SCAN": 3.22, "PBEsol": 2.97, "HSE06": 4.41}, "last_filled_and_first_empty_levels'_shifts_from_the_polar_phase_eV": {"HSE06": [-0.32, 0.26]}, "lowest_sites_found": [{"what": "cation vacancy", "bonded_sites": ["O", "O", "O", "O", "O", "O"], "nearest_dopant_A": 3.6}]}}, "r²SCAN+rVV10_structure_of_the_polar_phase": {"cell_A": [[10.467, 0.0, 0.0], [0.0, 9.996, 0.0], [0.0, 0.0, 10.063]], "fractional_positions": {"W": "0.0221 0.0027 0.0078; 0.2285 0.5165 0.2476", "Hf": "0.0168 0.0029 0.5071; 0.9864 0.2409 0.2549; 0.9807 0.2440 0.7509; 0.0101 0.5183 0.0003; 0.0121 0.5150 0.4871; 0.9795 0.7434 0.7334; 0.2355 0.0107 0.2524; 0.2359 0.0080 0.7501; 0.2645 0.2459 0.9986; 0.2648 0.2407 0.5005; 0.2282 0.5092 0.7468; 0.2676 0.7413 0.9968; 0.2633 0.7377 0.4942; 0.5158 0.0107 0.0032; 0.5171 0.0054 0.5011; 0.4908 0.2416 0.2557; 0.4832 0.2418 0.7495; 0.5169 0.5095 0.9987; 0.5189 0.5048 0.5006; 0.4836 0.7413 0.2494; 0.4830 0.7387 0.7471; 0.7360 0.0009 0.2509; 0.7313 0.0075 0.7551; 0.7674 0.2432 0.0017; 0.7677 0.2372 0.5009; 0.7372 0.5108 0.2484; 0.7349 0.5114 0.7518; 0.7667 0.7418 0.0100; 0.7700 0.7351 0.4974", "O": "0.1375 0.1545 0.1292; 0.1194 0.1429 0.3774; 0.1337 0.1467 0.6305; 0.1068 0.1384 0.8867; 0.0691 0.4176 0.1913; 0.1857 0.4086 0.4163; 0.0658 0.4100 0.6734; 0.1783 0.4090 0.9242; 0.1503 0.6232 0.1163; 0.1312 0.6354 0.3645; 0.1283 0.6454 0.6179; 0.1147 0.6566 0.8722; 0.0656 0.9233 0.1608; 0.1839 0.9101 0.4299; 0.0672 0.9186 0.6957; 0.1839 0.9197 0.9406; 0.3841 0.1178 0.1277; 0.3681 0.1027 0.3763; 0.3821 0.1038 0.6252; 0.3622 0.1087 0.8769; 0.3105 0.3590 0.1899; 0.4343 0.3348 0.4351; 0.3153 0.3407 0.6806; 0.4317 0.3407 0.9337; 0.3794 0.6028 0.1275; 0.3634 0.5935 0.3661; 0.3800 0.6039 0.6199; 0.3656 0.6040 0.8736; 0.3116 0.8392 0.1804; 0.4336 0.8323 0.4331; 0.3114 0.8365 0.6817; 0.4313 0.8411 0.9302; 0.6386 0.1422 0.1265; 0.6177 0.1426 0.3772; 0.6311 0.1440 0.6259; 0.6135 0.1475 0.8773; 0.5656 0.4092 0.1791; 0.6818 0.4039 0.4331; 0.5654 0.4123 0.6845; 0.6844 0.4124 0.9331; 0.6251 0.6497 0.1236; 0.6137 0.6404 0.3723; 0.6320 0.6441 0.6231; 0.6154 0.6448 0.8737; 0.5568 0.9157 0.1868; 0.6856 0.9071 0.4322; 0.5611 0.9114 0.6828; 0.6805 0.9128 0.9365; 0.8970 0.1034 0.1169; 0.8718 0.0962 0.3736; 0.8817 0.1020 0.6276; 0.8648 0.1073 0.8775; 0.8169 0.3297 0.1890; 0.9368 0.3336 0.4359; 0.8129 0.3356 0.6852; 0.9330 0.3455 0.9313; 0.8650 0.5847 0.1128; 0.8616 0.5948 0.3789; 0.8794 0.5947 0.6248; 0.8714 0.6193 0.8712; 0.8071 0.8407 0.1769; 0.9429 0.8232 0.4939; 0.8040 0.8316 0.7004; 0.9391 0.8617 0.9353"}}, "notes_on_the_results": {"doubts": ["The cell that is listed as tetragonal is so only on average. It has distorted with the cell's own period, and only 45% of the Hf and Zr that could have eight bonds keep them. An undistorted tetragonal phase would lie higher.", "In r²SCAN, the tetragonal phase distorted past our own limits for counting it as that phase. It ended 0.35 Å rms from the pure tetragonal phase, with 1 atom over 0.7 Å from its sites, and 45% of the way to the polar phase.", "In LDA, the Pbcn phase relaxed to a structure nearer to the polar phase. It ended 0.13 Å rms from the pure polar phase, with 1 atom over 0.7 Å from its sites, and 6% of the way to the monoclinic phase."]}, "run_times": ["one phase's search with PET-MAD, and its r²SCAN+rVV10 relaxations in our DFT code, 20 runs (95 atoms): 290 to 2,821 s each on 8 vCPUs (AMD EPYC).", "tighter r²SCAN+rVV10 relaxations of the phases in our DFT code, 15 runs (95 atoms): 102 to 267 s each on 8 vCPUs (Intel Xeon).", "r²SCAN+rVV10 single points in our DFT code, with a search for lower electronic states and Bader charges (95 atoms): 790 s on 16 vCPUs (AMD EPYC).", "the phases, bands and saddle relaxed again in r²SCAN, in our DFT code, with steps from PET-MAD (95 atoms): 1,708 s on 8 vCPUs (AMD EPYC).", "tighter r²SCAN relaxations of the phases in our DFT code (95 atoms): 290 s on 8 vCPUs (Intel Xeon).", "r²SCAN single points in our DFT code, with a search for lower electronic states (95 atoms): 397 s on 16 vCPUs (AMD EPYC).", "the phases, bands and saddle relaxed again in PBEsol, in our DFT code, with steps from PET-MAD (95 atoms): 1,076 s on 8 vCPUs (AMD EPYC).", "tighter PBEsol relaxations of the phases in our DFT code (95 atoms): 249 s on 8 vCPUs (AMD EPYC).", "PBEsol single points in our DFT code, with a search for lower electronic states (95 atoms): 157 s on 16 vCPUs (AMD EPYC).", "the phases, bands and saddle relaxed again in LDA, in our DFT code, with steps from PET-MAD (95 atoms): 1,711 s on 8 vCPUs (AMD EPYC).", "tighter LDA relaxations of the phases in our DFT code (95 atoms): 405 s on 8 vCPUs (Intel Xeon).", "LDA single points in our DFT code, with a search for lower electronic states (95 atoms): 153 s on 16 vCPUs (Intel Xeon).", "HSE06 single points in our DFT code, with a search for lower electronic states (95 atoms): 73 s on one H200.", "r²SCAN+rVV10 single points in our DFT code, with a search for lower electronic states, 3 runs (95 atoms): 140 to 182 s each on 16 vCPUs (AMD EPYC, Intel Xeon).", "HSE06 single points in our DFT code, with a search for lower electronic states (95 atoms): 98 s on one H100."]}